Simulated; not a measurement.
{"step": "NHNH* → 2 NH*", "face": "Cu(111)", "about": "Part of a network of reactions for the thermal atomic layer deposition of Cu on itself. The slab was cut from the crystal at rev-vdW-DF2's lattice (a = 3.608 Å), and is 6.2 Å thick, with its lowest 50% of atoms held. In rev-vdW-DF2's tests of this slab with Cl, CO and an adatom, a finer k-mesh than the energies' moved an energy of adsorption by up to 0.02 eV (1.4%), a wider cell (where the site was the same) by 0.03 eV (2.2%), and more held layers by 0.04 eV (3.0%), where the percentages are of those energies' mean size.", "method": "Plane-wave PAW DFT in our DFT code. rev-vdW-DF2 made the structures and vibrations, from starts that learned potentials proposed, and r²SCAN+rVV10, optB88-vdW and RPBE are single points on those structures. optB88-vdW is close kin to rev-vdW-DF2, so their agreement shows little, and RPBE has no dispersion, so it binds large fragments too weakly. A star marks what is adsorbed. Each fragment is alone in its cell on a clean face, where a film that grows is crowded and rough. Energies are electronic, with no zero-point energy unless they say so. The slab is Cu64, with its lowest 32 atoms held, in a cell of 0.90 nm² by 22.5 Å, with a dipole correction. Its k-mesh is 2×2 shifted for structures and 4×4 shifted for energies, which are extrapolated from a Gaussian smearing of 0.2 eV. Each energy had a search for lower electronic states. rev-vdW-DF2's also tested for a magnet, and the other methods have spin only where it found one. Wavenumbers are with the slab held still, so by the reduced mass the stretch of a bond to one of its atoms is too low, by up to about half where that atom is much the lighter. Reactants and products are each at their lowest found, and apart, from runs that aren't among those timed here. Free molecules and solids were relaxed in rev-vdW-DF2 too, in cells and meshes of their own, and each method has one cutoff for them and the slab. Atoms count as bonded within 1.22 times the sum of their covalent radii plus 0.1 Å, and hollows of different stacking aren't told apart.", "search": "The learned potential PET-MAD began 18 scans and 40 guesses with the bonds half made, and refined the lowest, which it also tried at 24 other places. Another learned potential climbed from 32 copies of the lowest tops. DFT tried 1 of the lowest paths, and a lower one may exist. Moves between sites and conformers are taken to be faster than the step. One calculator jumped between all these structures, which is the likely cause of any warning on its trajectory's energy.", "known_errors": ["Against 15 barriers of small molecules on Ru, Rh, Ir and NiAl, derived from measurements (three are those of functionals that match molecular beams, one of them RPBE), the mean absolute error was 0.41 eV (46% of the mean size) in rev-vdW-DF2, 0.50 (55%) in r²SCAN+rVV10, 0.35 (39%) in optB88-vdW and 0.16 (18%) in RPBE. On average rev-vdW-DF2 put the 7 from the gas 0.56 eV (77%) too low, the 5 splittings on the surface 0.29 eV (31%) too low and the 3 recombinations 0.28 eV (22%) too high. In rev-vdW-DF2, 29 differences between them of over 0.2 eV (0.87 on average) were 58% off, and 86% had the right sign. So rev-vdW-DF2 missed our pass mark (0.2 eV and 25%, with differences under 50% off and 85% right in sign). RPBE met it. Trends between faces are barely tested. No measured case had a halogen, a precursor or a large ligand, or was on Mo or a silicide.", "A random 162 steps were searched again on PET-MAD alone, about three times as hard and from another seed. In rev-vdW-DF2 its top was over 0.1 eV lower (about 14% of a typical barrier) in 24, and that much higher in 11. Only 10 of the lower ones were converged saddles that lead to the products, and those were at most 0.5 eV lower.", "As a test of the program alone, VASP made r²SCAN+rVV10 single points on the same structures for 1099 steps of smaller fragments without spin. Its barriers differed from our DFT code's by a mean 0.004 eV (0.6% of their mean size), and by at most 0.03."], "outcome": "The top is a saddle that was converged on DFT's forces, with a negative curvature along its mode. DFT relaxations from its two sides gave the structures before and after it. Those could stop at 0.05 eV/Å, so either may be a shelf and no true minimum.", "top_above_the_reactants_eV": {"rev-vdW-DF2": 0.71, "r²SCAN+rVV10": 0.62, "optB88-vdW": 0.69, "RPBE": 0.86, "range": "0.24 eV, 33% of their mean size (0.09 eV without RPBE)"}, "top_above_the_free_molecule_eV": {"rev-vdW-DF2": -0.25, "r²SCAN+rVV10": -0.71, "optB88-vdW": -0.22, "RPBE": 0.77, "range": "1.48 eV, 304% of their mean size (0.49 eV without RPBE)", "signs": "differ, but only by RPBE's"}, "reaction_energy_eV": {"rev-vdW-DF2": -0.92, "r²SCAN+rVV10": -1.15, "optB88-vdW": -0.95, "RPBE": -0.79, "range": "0.36 eV, 38% of their mean size (0.23 eV without RPBE)", "signs": "agree"}, "rates": {"about": "By transition-state theory, at kT/h over the highest in free energy of the top and the two sides, with no tunnelling, diffusion or count of equivalent paths. Where two fragments meet, a constant is per site, and is to be multiplied by both coverages. The adsorbate's atoms vibrate harmonically on a rigid slab, with imaginary modes and those under 50 cm⁻¹ raised to that, which understates the entropy of what is loosely bound.", "°C": [200, 300, 400], "forward": {"rev-vdW-DF2_zero_point_change_to_the_top_eV": -0.07, "rev-vdW-DF2_prefactor_over_the_top_at_300_°C_per_s": "3.0e+12", "log10_rate_constant_per_s": {"rev-vdW-DF2": [5.6, 6.8, 7.7], "r²SCAN+rVV10": [6.5, 7.6, 8.3], "optB88-vdW": [5.8, 7.0, 7.9], "RPBE": [3.9, 5.5, 6.5], "range": [2.6, 2.1, 1.8], "range_without_RPBE": [0.9, 0.8, 0.6]}}, "backward": {"rev-vdW-DF2_zero_point_change_to_the_top_eV": -0.02, "rev-vdW-DF2_prefactor_over_the_top_at_300_°C_per_s": "1.5e+13", "log10_rate_constant_per_s": {"rev-vdW-DF2": [-4.0, -1.0, 1.2], "r²SCAN+rVV10": [-5.6, -2.3, 0.1], "optB88-vdW": [-4.1, -1.0, 1.1], "RPBE": [-4.2, -1.2, 1.0], "range": [1.6, 1.3, 1.1], "range_without_RPBE": [1.6, 1.3, 1.1]}}, "from_the_gas": {"about": "Of an ideal gas that is trapped at every collision, and then either leaves or takes this step, on 15 sites a nm².", "collisions_per_site_and_s_at_10_Pa": [15000.0, 13000.0, 12000.0], "log10_chance_per_collision": {"rev-vdW-DF2": [-1.6, -1.9, -2.2], "r²SCAN+rVV10": [0.0, 0.0, 0.0], "optB88-vdW": [-1.8, -2.2, -2.4], "RPBE": [-12.3, -10.9, -9.8], "range": [12.3, 10.9, 9.8], "range_without_RPBE": [1.8, 2.2, 2.4]}}}, "in_rev-vdW-DF2": {"apart": {"NHNH*": "N to 2 Cu (×2)", "NH*": "N to 3 Cu"}, "along_the_path": {"before": {"eV_against_the_top_on_the_structures_mesh": -0.79, "parting_N1–N3_Å": 1.36, "bonded": "N to 2 Cu (×2)"}, "top": {"eV_against_the_top_on_the_structures_mesh": 0.0, "parting_N1–N3_Å": 1.88, "bonded": "N to 3 Cu (×2)"}, "after": {"eV_against_the_top_on_the_structures_mesh": -1.18, "parting_N1–N3_Å": 2.99, "bonded": "N to 3 Cu (×2)"}}, "at_the_top": {"bonds_to_the_slab_Å": {"N1–Cu(s)": [1.91, 1.95, 2.19], "N3–Cu(s)": [1.92, 1.96, 2.17]}, "own_bonds_Å": {"N1–H2": 1.03, "N3–H4": 1.03}, "bader_charge_e": -1.0, "bader_charges_e": {"N1": -0.87, "H2": 0.37, "N3": -0.87, "H4": 0.37}, "work_function_eV": {"clean": 5.02, "with_it": 4.39}, "d_band_centre_of_the_bonded_atoms_when_clean_eV": -2.44, "largest_move_of_a_slab_atom_Å": 0.32, "wavenumbers_cm-1": "482i 148 380 393 424 429 574 643 912 964 3346 3359", "structure_Å": "N1 0.00 0.00 1.27; H2 -0.18 0.17 2.27; N3 1.88 0.00 1.27; H4 2.05 0.15 2.27; Cu(s) -0.39 -1.44 0.08; Cu(s) -1.60 0.91 0.08; Cu(s) 0.93 1.22 0.07; Cu(s) 3.44 0.91 0.08; Cu(s) 2.23 -1.44 0.06"}}, "notes": ["No barrier was sought between the gas and its adsorbed state."], "run_times": ["a search for a fragment's poses with the learned potential PET-MAD (68 atoms): 215 s on 16 vCPUs (Intel Xeon).", "a search for a step's saddles with the learned potential PET-MAD (68 atoms): 225 s on 16 vCPUs (Intel Xeon).", "rev-vdW-DF2 search for a saddle and its ends in our DFT code, with the learned potential PET-MAD choosing the steps (68 atoms): 244 s on 16 vCPUs (AMD EPYC).", "rev-vdW-DF2 relaxation of a slab in our DFT code (64 atoms): 33 s on 16 vCPUs (AMD EPYC).", "rev-vdW-DF2 single point on a slab in our DFT code, with a search for lower electronic states, 3 runs (64 to 68 atoms): 61 to 339 s each on 16 vCPUs (AMD EPYC, Intel Xeon).", "r²SCAN+rVV10 single point on a slab in our DFT code, with a search for lower electronic states, 2 runs (64 to 68 atoms): 146 to 156 s each on 16 vCPUs (AMD EPYC).", "optB88-vdW single point on a slab in our DFT code, with a search for lower electronic states, 2 runs (64 to 68 atoms): 51 to 70 s each on 16 vCPUs (AMD EPYC).", "RPBE single point on a slab in our DFT code, with a search for lower electronic states, 2 runs (64 to 68 atoms): 42 to 85 s each on 16 vCPUs (AMD EPYC, Intel Xeon).", "searches for saddles and their ends with a learned potential, and not DFT (68 atoms): 11 s on one shared H100.", "rev-vdW-DF2 force constants of an adsorbate by finite differences in our DFT code (68 atoms): 253 s on 16 vCPUs (AMD EPYC)."]}